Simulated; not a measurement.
{"formula": "Li2CuHgF8", "space_group": "C2/m", "property": "relaxed structure and formation energy", "method": {"name": "r²SCAN", "program": "dft", "known_error": "On oxides and halides in our tests, it missed measured formation enthalpies by 0.07 eV per atom and volumes by 1% on average. Its competing phases and elements may have used any of our builds. Put on one zero, their energies agreed within 0.13 meV per atom in nine of ten, but about one magnetic run in fifty ended in another state."}, "notes": ["A learned potential took the relaxation's first steps, and DFT finished it. No distortion of lower symmetry was looked for, except any that an order of spins or orbitals brings, so the crystal may be unstable against one.", "The values with spin–orbit coupling rest on a further run, with no atom moved and the spins started along c. All the others leave it out.", "The hull is built from a list of measured and predicted phases of these elements, in the same method. Most of those were relaxed by a learned potential and then loosely by DFT, which in a few left the potential's cell as it was.", "In our tests the cohesive energies of 22 transition metals missed by 0.4 eV per atom on average, and a compound carries its elements' errors in proportion.", "A label such as F1 counts that element's sites, in the structure's order.", "The formation energy is relative to bcc Li, fcc Cu, solid Hg and F₂ molecules.", "Our list of phases has no other structure of this formula, so none was compared.", "Its gap is called direct or indirect in the zone of the magnetic cell, which is twice as large as the crystal's primitive cell and folds its bands.", "r²SCAN can choose the wrong magnetic order, or give one to a crystal that really has none."], "structure": {"cell": {"a": 6.586, "b": 6.391, "c": 6.734, "beta": 96.4}, "sites": [["Li", "4i", 0.4976, 0, 0.2369], ["Cu", "2a", 0, 0, 0], ["Hg", "2c", 0, 0, 0.5], ["F", "4g", 0, 0.2795, 0], ["F", "4h", 0, 0.3191, 0.5], ["F", "4i", 0.1995, 0, 0.2022], ["F", "4i", 0.2079, 0, 0.7533]], "relaxed_in": "r²SCAN", "before_relaxation": {"source": "a calculated one from the Alexandria database", "space_group": "C2/m", "cell": {"a": 6.779, "b": 6.481, "c": 6.906, "beta": 97.66}, "sites": [["Li", "4i", 0.4965, 0, 0.2411], ["Cu", "2a", 0, 0, 0], ["Hg", "2c", 0, 0, 0.5], ["F", "4g", 0, 0.279, 0], ["F", "4h", 0, 0.3241, 0.5], ["F", "4i", 0.1963, 0, 0.204], ["F", "4i", 0.2117, 0, 0.7493]]}}, "values": {"formation_energy_eV_per_atom": -2.01, "energy_above_hull_meV_per_atom": 53, "cohesive_energy_eV_per_atom": 3.22, "band_gap_eV": 0.76, "gap_is_direct": true, "least_direct_gap_eV": 0.76, "density_g_per_cm3": 5.07, "volume_Å3_per_atom": 11.74, "magnetic_order": "antiferromagnetic", "kind_of_order_is_decided_in_this_method": true, "net_moment_μB_per_formula_unit": 0.0, "formation_energy_with_spin_orbit_eV_per_atom": -2.014, "band_gap_with_spin_orbit_eV": 0.73, "dimensions_of_bonding": 3, "is_polar": false, "nearest_neighbours_Å": {"Cu–F": 1.78, "Li–F": 1.93, "Hg–F": 2.04}, "neighbours": {"Li": "6 F at 1.93 to 2.13 Å [LiF₆ octahedron, uneven bonds, angles 66 to 105°]", "Cu": "6 F (2 at 1.78, 2 at 1.79 and 2 at 2.27 Å) [CuF₆ octahedron, uneven bonds, angles 84 to 96°]", "Hg": "6 F (2 at 2.04, 2 at 2.07 and 2 at 2.52 Å) [HgF₄ square]", "F1": "1 Cu at 1.79 Å and 2 Li at 2.13 Å", "F2": "1 Hg at 2.04 Å and 2 Li at 2.11 Å", "F3": "1 Cu at 1.78 Å, 1 Li at 1.95 Å and 1 Hg at 2.52 Å", "F4": "1 Li at 1.93 Å, 1 Hg at 2.07 Å and 1 Cu at 2.27 Å"}, "shortest_distances_of_other_pairs_Å": {"Li–Li": 3.19, "Cu–Hg": 3.37, "Li–Cu": 3.48, "Li–Hg": 3.58}, "lowest_mixture_of_other_formulas": [{"formula": "Li3CuF6", "space_group": "R3", "share_of_atoms": 0.417, "formation_energy_eV_per_atom": -2.603, "structure_is_from": "our own calculations"}, {"formula": "LiCuHgF6", "space_group": "P-31c", "share_of_atoms": 0.375, "formation_energy_eV_per_atom": -2.015, "structure_is_from": "Alexandria"}, {"formula": "HgF4", "space_group": "P2_1/c", "share_of_atoms": 0.208, "formation_energy_eV_per_atom": -1.067, "structure_is_from": "our own calculations"}], "energy_above_that_mixture_meV_per_atom": 53}, "notes_on_the_results": {"notes": ["Through its 6 F, Li shares edges with 2 Li, and corners with 4 Cu and 4 Hg. Through its 6 F, Cu shares edges with 2 Hg, and corners with 8 Li. Through its 6 F, Hg shares edges with 2 Cu, and corners with 8 Li.", "At its size, the gap in r²SCAN is typically 20 to 40% too narrow, by our tests, and can be under half the real one."]}, "run_times": {"relaxation_and_ground_state": ["The learned potential PET-MAD, first guess at the structure, which DFT may not use (12 atoms): 15 s on 4 vCPUs (AMD EPYC).", "r²SCAN single point, 6 runs (12 atoms): from 9 s (96 k-points, light settings) to 27 s (75 k-points, spin-polarised) on 4 vCPUs (Intel Xeon), summing to 2.0 min.", "r²SCAN single point, 9 runs (spin-polarised): from 5 s (24 atoms, 48 k-points, light settings) to 44 s (24 atoms, 144 k-points) on 16 vCPUs, summing to 2.4 min.", "r²SCAN relaxation, 3 runs (spin-polarised): from 27 s (12 atoms, 300 k-points, 7 steps) to 1.7 min (24 atoms, 72 k-points, 12 steps) on 16 vCPUs (Intel Xeon), summing to 2.7 min.", "r²SCAN single point with band energies, 3 runs (24 atoms, spin-polarised): from 21 s (48 k-points, bands at 12 k-points) to 59 s (144 k-points, bands at 261 k-points) on 16 vCPUs (Intel Xeon), summing to 2.1 min.", "r²SCAN+SOC single point with band energies (24 atoms, 48 k-points, bands at 12 k-points): 90 s on 16 vCPUs (Intel Xeon).", "Together these used 2.5 vCPU-hours."]}}